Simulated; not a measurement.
{"material": "amorphous SiO₂/largely crystalline HfO₂ with an oxide layer of 75% Zr and 25% Pr", "family": "dipole layers between amorphous silica and largely crystalline hafnia", "design": {"dopant": "Pr", "codopant": "Zr", "share": 75}, "added_cations_1e14_per_cm2": {"Pr": 1.81, "Zr": 5.44}, "method": "Learned potentials made this structure. NEP89 quenched the two films, and PET-MAD relaxed them, and then, with every mass set to 25 u, melted the middle of the stack at 5000 K, held it at 3200 K for 4.5 ps, cooled it to 1400 K in 9 ps and then to 100 K, and relaxed it. r²SCAN in our DFT code at 500 eV (PAW, Γ point, dipole correction) then relaxed it for up to 12 steps, towards 0.12 eV/Å. Atoms tagged 0 stayed where the potentials put them, and those tagged 2 moved as one body. The undoped stacks' and crystalline oxides' values were calculated beforehand in our DFT code, with the same PAW files. A threshold shift is the vacuum step of a blank, which is the same stack with a layer of HfO₂, less this stack's. The learned potential is poor for open 4f shells, so it melted La in place of Pr, and only the DFT relaxation tells the two apart. There Pr is trivalent, with its 4f electrons held in the core, so their levels are left out of the gap.", "check_against_measurements": "This method missed its check: for six elements, differences between mean shifts were 0.32 V off, where 0.25 was allowed and predicting no change gives 0.44. That supports a large change's direction, and not its size. The other quantities are unchecked. No measured shift was compared for Pr. No measured shift was compared for Zr.", "limits": "There is no silicon channel, gate metal or fixed charge, and the layer was put at the interface by hand. The potentials have no explicit long-range electrostatics. PET-MAD's energies favour large dipoles more than r²SCAN's do, so it probably exaggerates differences between layers. The slab's free faces can set its gap. The melt's height is fixed by an assumed volume for each oxide, which the added thickness mostly repeats.", "note": "This is one small glass. Its step scatters from glass to glass by 0.6 to 1.2 V, depending on the layer, so only the mean of many is a prediction. A state's shares are as our DFT code divides it among the atoms, and another division would give other shares.", "caution": "Some of these results are doubtful; see the notes after them.", "zero_of_the_shifts": "The blank only adds HfO₂ to HfO₂, which should shift nothing, yet its vacuum step lies 0.26 ± 0.05 V from that of the stack with no layer, for an unknown cause. So the zero of these shifts is unsure by about that much, and those from the blank were mostly more negative than the measured ones.", "threshold_shift_of_all_cells_V": {"mean": -0.261, "standard_error": 0.068, "cells": 128, "mean_from_the_stack_with_no_layer": 0.004}, "r2SCAN": {"vacuum_step_hafnia_less_silica_eV": -0.519, "slab_gap_eV": 4.249, "highest_filled_state_shares": {"O": 0.96, "Si": 0.0, "Hf": 0.04, "Zr": 0.0, "Pr": 0.0}, "lowest_empty_state_shares": {"O": 0.36, "Si": 0.02, "Hf": 0.12, "Zr": 0.45, "Pr": 0.04}, "threshold_shift_V": -1.425, "largest_force_left_eV_per_angstrom": 0.159, "dopants": {"Pr": {"effective_coordination_number": 5.39, "oxygen_bond_angstrom": 2.421, "share_of_its_oxygens_on_Si": 0.5, "share_of_its_oxygens_on_Hf": 0.58}, "Zr": {"effective_coordination_number": 5.27, "oxygen_bond_angstrom": 2.075, "share_of_its_oxygens_on_Si": 0.41, "share_of_its_oxygens_on_Hf": 0.59}}, "Si_O_Si_bridges": 41, "oxygens_on_one_Si": 14, "O_O_bonds": 0}, "structure_from_the_learned_potentials": {"cell_angstrom": [10.5, 10.5, 29.0], "elements": "O O O O O Si Si O Si Si Si Si O O O O O O Si O O O Si O Si Si O Si Si O O O O O O Si O O O O Si O O O O Si Si Si O O O Si Si Si O O O O O O O Si O O O Si O O Si Si O O Hf Hf O Hf Hf O Hf O O O O O Hf O O O O Hf O O Hf Hf Hf Hf Hf O Hf O O Hf Hf O O O O O O O O Hf O O Hf O Hf O O O O O Hf O O Hf O O O O O Hf O O O O Hf O Hf O O O Hf O Zr O O O Zr O Zr O Pr O O O O O O Zr O O O Zr Pr Zr O", "tags": "11100010101011010011110001001100010111001110101101010011110111000111000021212112221112111112212111112221211122222222222121111112212221112112122211111111111111111111111", "positions_angstrom": [[8.195, 10.322, 10.528], [1.567, 7.445, 10.038], [8.706, 10.213, 13.268], [3.056, 2.138, 5.175], [9.836, 2.84, 7.468], [6.588, 8.017, 8.424], [10.08, 6.434, 13.165], [6.633, 6.939, 7.22], [2.962, 8.221, 9.294], [5.746, 5.693, 6.732], [6.25, 3.841, 11.214], [9.728, 3.36, 5.913], [10.18, 8.994, 9.697], [4.288, 1.857, 13.906], [7.892, 8.933, 8.27], [2.482, 2.514, 12.132], [4.562, 0.267, 6.342], [6.863, 2.815, 7.408], [6.549, 7.015, 11.371], [1.138, 9.569, 11.947], [7.544, 3.21, 11.965], [6.285, 7.462, 9.862], [1.737, 2.535, 6.008], [1.404, 1.349, 7.085], [3.181, 6.99, 6.588], [1.179, 5.65, 9.882], [0.522, 5.616, 8.417], [4.098, 9.515, 7.209], [7.966, 10.269, 14.805], [3.769, 9.178, 13.372], [2.936, 9.624, 8.36], [5.341, 8.984, 8.098], [10.031, 4.957, 6.038], [9.186, 10.261, 15.876], [1.696, 6.51, 6.186], [0.495, 8.488, 11.001], [3.757, 8.477, 10.671], [2.829, 6.795, 12.495], [3.284, 7.019, 8.222], [5.412, 4.876, 8.094], [7.695, 9.742, 11.989], [0.513, 1.855, 9.572], [6.694, 5.422, 11.196], [1.871, 3.975, 6.777], [4.941, 3.67, 12.116], [6.883, 3.196, 5.813], [2.54, 5.831, 13.771], [3.726, 3.072, 12.989], [3.531, 8.483, 6.086], [3.228, 4.393, 13.832], [0.426, 2.668, 5.053], [3.886, 8.02, 12.251], [5.512, 3.273, 8.208], [0.095, 1.511, 8.04], [10.246, 7.38, 11.886], [0.894, 5.604, 13.744], [2.325, 4.566, 10.099], [9.408, 5.592, 16.409], [6.562, 4.777, 5.683], [7.686, 8.067, 11.929], [6.949, 9.022, 14.818], [8.92, 9.842, 9.123], [9.449, 0.382, 7.942], [4.343, 6.039, 6.008], [8.344, 2.953, 5.205], [8.716, 3.706, 12.995], [5.866, 3.098, 9.799], [5.328, 7.28, 12.395], [0.892, 5.282, 6.878], [4.426, 1.811, 5.966], [4.299, 2.592, 7.389], [5.72, 2.302, 5.118], [7.355, 1.752, 23.517], [9.029, 5.466, 18.468], [2.102, 0.608, 23.937], [0.274, 8.216, 19.774], [3.854, 1.759, 23.517], [5.588, 9.396, 20.211], [9.003, 0.39, 17.952], [2.099, 5.862, 23.945], [0.352, 3.012, 21.938], [9.102, 8.302, 23.886], [5.541, 6.914, 19.612], [1.588, 8.696, 16.012], [3.958, 2.904, 19.822], [5.607, 0.608, 23.94], [3.499, 6.842, 17.957], [3.776, 9.362, 18.284], [0.263, 4.268, 18.48], [7.315, 2.853, 19.811], [10.078, 3.0, 12.526], [0.35, 5.537, 22.13], [3.85, 7.012, 23.514], [0.328, 2.798, 19.862], [9.103, 9.67, 22.408], [5.457, 5.758, 17.83], [7.379, 8.11, 19.705], [5.648, 4.074, 20.297], [0.689, 6.718, 16.008], [7.387, 9.616, 18.272], [9.1, 5.86, 23.947], [0.352, 1.755, 23.518], [5.604, 9.673, 22.412], [5.662, 1.568, 20.081], [5.602, 5.864, 23.944], [9.06, 9.35, 20.296], [9.118, 1.638, 19.576], [0.494, 6.936, 18.033], [7.355, 0.287, 22.119], [5.602, 3.05, 23.892], [9.103, 3.047, 23.9], [2.101, 9.676, 22.408], [2.099, 8.303, 23.88], [0.351, 8.263, 21.928], [7.353, 7.009, 23.517], [0.351, 0.29, 22.122], [9.102, 4.419, 22.425], [7.362, 3.01, 21.938], [5.598, 8.304, 23.886], [2.138, 4.127, 20.24], [3.853, 8.264, 21.928], [0.229, 9.825, 18.387], [2.087, 5.403, 18.594], [2.078, 9.408, 20.246], [1.086, 1.766, 15.14], [5.531, 0.23, 18.598], [9.873, 7.435, 14.473], [7.357, 8.259, 21.93], [3.851, 5.536, 22.131], [2.078, 1.608, 20.201], [3.856, 0.29, 22.124], [5.602, 4.424, 22.422], [2.104, 3.049, 23.892], [3.912, 4.365, 18.345], [9.051, 4.126, 20.304], [7.476, 4.126, 18.238], [0.35, 7.011, 23.514], [2.052, 6.871, 20.052], [3.792, 7.965, 19.82], [9.101, 0.603, 23.938], [0.961, 1.872, 17.965], [7.354, 5.536, 22.131], [2.099, 4.422, 22.421], [3.854, 3.012, 21.935], [0.495, 3.082, 16.405], [9.162, 2.313, 16.86], [5.348, 7.133, 16.319], [2.755, 6.719, 15.094], [3.651, 8.279, 16.309], [3.869, 1.45, 18.306], [2.142, 0.326, 18.701], [6.238, 4.665, 16.16], [0.779, 10.212, 14.26], [9.116, 6.908, 19.882], [6.253, 10.312, 12.378], [8.308, 3.414, 14.533], [6.952, 1.063, 15.021], [1.577, 4.913, 16.508], [8.826, 5.403, 13.092], [5.174, 0.097, 14.105], [6.927, 1.59, 17.859], [0.088, 5.08, 10.915], [4.502, 10.021, 15.914], [7.318, 2.952, 16.225], [7.472, 6.736, 15.365], [0.965, 3.154, 11.039], [7.436, 6.767, 17.944]]}, "structure_after_r2SCAN": {"cell_angstrom": [10.5, 10.5, 29.0], "elements": "O O O O O Si Si O Si Si Si Si O O O O O O Si O O O Si O Si Si O Si Si O O O O O O Si O O O O Si O O O O Si Si Si O O O Si Si Si O O O O O O O Si O O O Si O O Si Si O O Hf Hf O Hf Hf O Hf O O O O O Hf O O O O Hf O O Hf Hf Hf Hf Hf O Hf O O Hf Hf O O O O O O O O Hf O O Hf O Hf O O O O O Hf O O Hf O O O O O Hf O O O O Hf O Hf O O O Hf O Zr O O O Zr O Zr O Pr O O O O O O Zr O O O Zr Pr Zr O", "tags": "11100010101011010011110001001100010111001110101101010011110111000111000021212112221112111112212111112221211122222222222121111112212221112112122211111111111111111111111", "positions_angstrom": [[8.233, 10.222, 10.47], [1.608, 7.431, 9.971], [8.667, 9.946, 13.052], [3.056, 2.138, 5.175], [9.836, 2.84, 7.468], [6.588, 8.017, 8.424], [10.114, 6.093, 12.62], [6.633, 6.939, 7.22], [3.007, 8.223, 9.287], [5.746, 5.693, 6.732], [6.35, 3.629, 11.154], [9.728, 3.36, 5.913], [10.279, 9.006, 9.514], [4.267, 1.536, 13.751], [7.892, 8.933, 8.27], [2.81, 2.199, 11.674], [4.562, 0.267, 6.342], [6.863, 2.815, 7.408], [6.555, 6.774, 11.216], [1.226, 9.48, 11.789], [7.654, 2.912, 11.794], [6.191, 7.296, 9.759], [1.737, 2.535, 6.008], [1.404, 1.349, 7.085], [3.181, 6.99, 6.588], [1.24, 5.694, 9.856], [0.522, 5.616, 8.417], [4.098, 9.515, 7.209], [7.902, 9.939, 14.551], [3.782, 8.704, 13.418], [2.936, 9.624, 8.36], [5.341, 8.984, 8.098], [10.031, 4.957, 6.038], [9.078, 9.874, 15.627], [1.696, 6.51, 6.186], [0.498, 8.469, 10.85], [3.815, 8.358, 10.671], [2.862, 6.444, 12.236], [3.284, 7.019, 8.222], [5.412, 4.876, 8.094], [7.635, 9.51, 11.816], [0.569, 1.802, 9.542], [6.786, 5.198, 11.018], [1.871, 3.975, 6.777], [5.145, 3.474, 12.184], [6.883, 3.196, 5.813], [2.497, 5.461, 13.497], [3.841, 2.745, 12.785], [3.531, 8.483, 6.086], [3.086, 3.988, 13.51], [0.426, 2.668, 5.053], [3.917, 7.68, 12.171], [5.512, 3.273, 8.208], [0.095, 1.511, 8.04], [10.128, 7.407, 11.632], [0.863, 5.326, 13.436], [2.348, 4.553, 9.959], [9.233, 5.202, 15.948], [6.562, 4.777, 5.683], [7.669, 7.847, 11.716], [6.863, 8.725, 14.478], [8.958, 9.817, 9.071], [9.449, 0.382, 7.942], [4.343, 6.039, 6.008], [8.344, 2.953, 5.205], [8.862, 3.405, 12.781], [5.817, 2.96, 9.765], [5.36, 6.941, 12.286], [0.892, 5.282, 6.878], [4.426, 1.811, 5.966], [4.299, 2.592, 7.389], [5.72, 2.302, 5.118], [7.093, 1.304, 22.948], [8.813, 5.064, 18.01], [1.84, 0.161, 23.367], [0.092, 7.742, 19.233], [3.593, 1.311, 22.947], [5.32, 8.943, 19.63], [8.804, -0.143, 17.741], [1.837, 5.415, 23.375], [0.09, 2.564, 21.368], [8.84, 7.854, 23.316], [5.34, 6.458, 19.048], [1.51, 8.316, 15.591], [3.706, 2.45, 19.262], [5.345, 0.161, 23.37], [3.313, 6.424, 17.425], [3.48, 8.934, 17.78], [0.039, 3.879, 17.952], [7.001, 2.427, 19.264], [10.251, 2.841, 12.212], [0.088, 5.09, 21.56], [3.588, 6.565, 22.945], [0.08, 2.376, 19.295], [8.841, 9.222, 21.838], [5.303, 5.314, 17.288], [7.11, 7.69, 19.141], [5.379, 3.647, 19.756], [0.534, 6.329, 15.538], [7.099, 9.213, 17.729], [8.838, 5.413, 23.378], [0.09, 1.307, 22.948], [5.342, 9.226, 21.842], [5.366, 1.13, 19.525], [5.34, 5.417, 23.374], [8.799, 9.001, 19.632], [8.832, 1.218, 19.211], [0.286, 6.513, 17.547], [7.093, -0.161, 21.55], [5.34, 2.603, 23.322], [8.841, 2.599, 23.33], [1.84, 9.228, 21.838], [1.837, 7.856, 23.311], [0.089, 7.816, 21.358], [7.091, 6.562, 22.947], [0.089, -0.157, 21.552], [8.84, 3.972, 21.855], [7.1, 2.562, 21.369], [5.336, 7.857, 23.317], [1.904, 3.682, 19.663], [3.591, 7.817, 21.359], [0.057, 9.339, 17.882], [1.906, 4.953, 18.032], [1.843, 8.951, 19.716], [0.903, 1.404, 14.723], [5.241, -0.204, 17.965], [9.811, 7.074, 14.033], [7.095, 7.811, 21.36], [3.589, 5.089, 21.562], [1.816, 1.172, 19.703], [3.594, -0.157, 21.554], [5.34, 3.977, 21.852], [1.842, 2.602, 23.322], [3.734, 3.933, 17.773], [8.78, 3.721, 19.724], [7.116, 3.825, 17.737], [0.088, 6.564, 22.944], [1.838, 6.412, 19.518], [3.563, 7.524, 19.277], [8.839, 0.156, 23.368], [0.665, 1.442, 17.474], [7.092, 5.089, 21.561], [1.837, 3.975, 21.851], [3.592, 2.564, 21.365], [0.118, 2.733, 15.857], [8.9, 1.936, 16.642], [5.227, 6.758, 15.84], [2.71, 6.306, 14.812], [3.581, 7.921, 15.872], [3.571, 1.036, 17.748], [1.88, -0.076, 18.191], [6.201, 4.324, 15.505], [0.578, 9.793, 14.059], [8.88, 6.512, 19.399], [6.155, 10.016, 12.136], [8.699, 2.965, 14.325], [6.927, 0.765, 14.651], [1.355, 4.481, 15.992], [8.816, 5.082, 12.786], [5.15, -0.237, 13.93], [6.605, 1.268, 17.372], [0.249, 5.209, 11.046], [4.674, 9.731, 15.794], [7.192, 2.58, 15.841], [7.402, 6.37, 14.936], [1.226, 3.046, 10.913], [7.278, 6.403, 17.408]]}, "notes_on_the_results": {"known_limit": "Where our DFT code holds a lanthanide's 4f shell in the core, it uses pslibrary's PAW files with an added f projector. That projector was set by agreement with VASP, so a repeat in VASP isn't wholly independent. "}, "run_times": ["melt and quench of 2 cells with the learned potential PET-MAD, 64 runs (167 atoms): 2,138 to 7,939 s each on 4 vCPUs (AMD EPYC, Intel Xeon).", "r²SCAN relaxation in our DFT code, 128 runs (167 atoms): 136 to 1,283 s each on 16 vCPUs (AMD EPYC, Intel Xeon).", "HSE06 single point in our DFT code, 4 runs (167 atoms): 531 to 1,352 s each on 16 vCPUs (AMD EPYC, Intel Xeon)."]}